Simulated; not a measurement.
{"formula": "C14H6CrO6S", "space_group": "P-1", "property": "band gap", "method": {"name": "HSE06, without phonons or spin–orbit coupling, but for the values that name the coupling", "program": "dft", "known_error": ""}, "notes": ["HSE06's band edges were sought on its k-mesh, at points where the ground state's bands lie at or near their edges, and where its own levels pointed to a narrower gap. So a place that symmetry doesn't fix is usually taken from those bands, and is only rough.", "Coordinates of k are in the reciprocal axes of the conventional cell."], "caution": "The crystal's structure or ground state is in some doubt; see the notes after the results.", "structure": {"cell": {"a": 6.668, "b": 9.332, "c": 11.113, "alpha": 94.12, "beta": 99.63, "gamma": 99.45}, "sites": [["Cr", "2i", 0.1726, 0.1984, 0.3782], ["H", "2i", 0.138, 0.1761, 0.9068], ["H", "2i", 0.1839, 0.402, 0.8021], ["H", "2i", 0.2695, 0.679, 0.8221], ["H", "2i", 0.3584, 0.9122, 0.9567], ["H", "2i", 0.3646, 0.6755, 0.2755], ["H", "2i", 0.4127, 0.9102, 0.1826], ["C", "2i", 0.1105, 0.8847, 0.6602], ["C", "2i", 0.0928, 0.3824, 0.3672], ["C", "2i", 0.1815, 0.2831, 0.9579], ["C", "2i", 0.173, 0.2172, 0.5437], ["C", "2i", 0.2068, 0.4074, 0.9011], ["C", "2i", 0.207, 0.2905, 0.0875], ["C", "2i", 0.2578, 0.0163, 0.3971], ["C", "2i", 0.2614, 0.5461, 0.9718], ["C", "2i", 0.2895, 0.5491, 0.1], ["C", "2i", 0.2893, 0.6797, 0.921], ["C", "2i", 0.3443, 0.678, 0.1771], ["C", "2i", 0.3412, 0.8094, 0.9967], ["C", "2i", 0.3696, 0.8083, 0.1241], ["C", "2i", 0.4472, 0.3011, 0.3985], ["O", "2i", 0.0459, 0.4953, 0.3653], ["O", "2i", 0.1751, 0.2265, 0.6482], ["O", "2i", 0.263, 0.4216, 0.1539], ["O", "2i", 0.285, 0.928, 0.6883], ["O", "2i", 0.3092, 0.9064, 0.4117], ["O", "2i", 0.3908, 0.6293, 0.5905], ["S", "2i", 0.1668, 0.1422, 0.162]], "relaxed_in": "r²SCAN+rVV10", "starting_structure": "a measured one from the Crystallography Open Database"}, "values": {"band_gap_eV": 2.25, "gap_type": "indirect, but nearly direct", "valence_top_at": "zone-boundary point k = (0, 0.5, 0)", "conduction_bottom_at": "near k = (0.17, 0.47, −0.52)", "least_direct_gap_eV": 2.26, "least_direct_gap_at": "zone-boundary point k = (0, 0.5, 0)", "band_gap_with_spin_orbit_eV": 2.25}, "ground_state": {"method": "r²SCAN+rVV10", "program": "dft", "energy_above_hull_meV_per_atom": 350, "band_gap_eV": 1.6, "magnetic_order": "none"}, "notes_on_the_results": {"notes": ["Spin–orbit coupling doesn't change the gap in r²SCAN on this structure, and so is taken not to change HSE06's.", "The remaining notes are on the crystal's structure and ground state.", "The crystal's relaxation moved far from the starting structure.", "Its volume ends 7% smaller than in the measured structure from which it began. The calculation leaves out thermal and zero-point expansion."]}, "run_times": {"this_property": ["HSE06 single point with band energies (56 atoms, 16 k-points, bands at 5 k-points): 52 s on 32 vCPUs (Intel Xeon).", "r²SCAN single point, 2 runs (56 atoms): 14 s (16 k-points) and 33 s (72 k-points) on 16 vCPUs (Intel Xeon).", "r²SCAN single point with band energies, 3 runs (56 atoms, 16 k-points): from 31 s (bands at 15 k-points) to 69 s (bands at 95 k-points) on 16 vCPUs (Intel Xeon), summing to 2.2 min.", "r²SCAN+SOC single point with band energies (56 atoms, 16 k-points, with a search for the band edges over many further k-points): 53 s on 16 vCPUs (Intel Xeon).", "Together these used 90 vCPU-minutes.", "Of these, the runs added for a study of the band edges with spin–orbit coupling (methods run: r²SCAN, r²SCAN+SOC) used 62 vCPU-minutes.", "A calculation may also rest on runs that weren't added for it."]}}